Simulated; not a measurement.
{"subject": "A step of wet etching: the Si–N bond of Si(NH₂)₂(OH)–NHSiH₃, attacked in water by HF₂⁻, with 6 further water molecules", "context": "The cluster is a free molecule that stands for one site of silicon nitride, with no lattice to hold it. The etchant is met in buffered and dilute HF. Clusters and etchants are crossed systematically, so this needn't be a workable etch, and one step's rate isn't a film's etch rate.", "cluster_smiles": "N[Si:1](N)(O)[NH:2][SiH3]", "etchant_smiles": "[F-:3].F", "numbered_atoms": "1 is the centre, 2 leaves it, and 3 or an atom like it attacks. Protons on N, O, S and halogens are free to move, so the names are of the starting forms.", "total_charge": -1, "method": {"search": "A learned potential (OrbMol-v2), with a correction for the solvent that we fitted to DFT, searched at random for the complexes, intermediates and saddles, with protons passing directly or by way of the other molecules. It kept only paths on which the named etchant breaks the named bond, though a water may bind the centre too, and which leave the cluster's other bonds whole. So an attack by another of the molecules, on another bond or on a capping group may be faster. Most of that search ran on a quicker network that we taught to copy the potential, which then refined the lowest. All structures are closed shells, so no path by way of radicals, or of the solid's own electrons and holes, was searched.", "structures_and_vibrations": "B3LYP-D4 in PySCF, in a C-PCM continuum of water with SMD's radii (but at least 2 Å for metals), then converged the lowest candidates, followed each saddle downhill to both its ends by relaxations in short steps, and gave the vibrations, by differences of its forces. Its basis is def2-SVP on H to F, and def2-TZVP on heavier atoms without the main groups' f functions, with diffuse functions on N, chalcogens and halogens. Every structure, vibration and energy here is from DFT or beyond. ", "energies": "Final energies are single points by PySCF, in the def2-TZVPD basis with density fitting, in SMD's continuum of water at 25 °C, with SMD18's radii for Br and I and at least 2 Å for each metal. Elements past Kr have def2's scalar-relativistic core potentials, and there is no other relativity, no spin–orbit coupling and no counterpoise correction. The second continuum is C-PCM, with 1.2 times the van der Waals radii (1.32 Å for H, and at least 2.4 Å for metals) and no surface tensions. The values in a vacuum are on the same structures. There most ions with two or more negative charges don't bind their last electrons, which only the basis holds in. CCSD(T) is a composite estimate of its basis limit in a vacuum, with ωB97M-V's solvation energy added: Hartree–Fock in quadruple zeta, MP2's correlation extrapolated from triple and quadruple zeta (both by PySCF), and Psi4's DLPNO-CCSD(T) less its local MP2 in triple zeta, with its normal cut-offs, but for a tight one on pairs and looser ones on triples. The bases are jun-cc-pV(n+d)Z for H, B to F and Al to Cl, cc-pwCVnZ for the d block, and aug-cc-pwCVnZ less its highest diffuse shell for the heavier p block, with core potentials from Cu on. The d block's outer cores and the heavier p block's d shells are correlated, and other cores are frozen. On 14 small reactions of ours, the local approximation was 0.014 eV (0.6% of their mean size) from canonical CCSD(T) on average, and at most 0.04 eV (3%), and bound every complex a little too weakly.", "charges_and_bond_orders": "Charges, Wiberg's bond orders (both in intrinsic atomic orbitals) and frontier levels are ωB97M-V's in SMD. Atoms are numbered by their lines in that point's own structure, and angles are in degrees.", "free_energies": "A free energy adds to each method's energy the zero-point and thermal terms of a rigid rotor and harmonic oscillator, with Grimme's free-rotor entropy for soft modes, at 1 mol/L. Each state is the lowest arrangement that was found for it, with no symmetry number or entropy of conformers, so values are for one bond. Changes of conformer and of hydrogen bonds, the moves of protons away from an intermediate's centre or within the reactants' and products' complexes, and a metal's uptake of water are all taken to be fast.", "barriers_and_rates": "The barrier is the largest rise in free energy along the path, from the separate reactants, their complex, or any intermediate that is reached before that rise's top. B3LYP-D4, with estimated thermal terms, judges which minima off the path are so reached. But where such a minimum seemed deep enough to raise the barrier, and its way in lay within about 30 kJ/mol of that top, ωB97M-V at 25 °C settles it for all methods. Every method's barrier is along the path that is lowest by ωB97M-V, which needn't be its own lowest. Rates are Eyring's, with no tunnelling or recrossing. The continuum is that of pure water at 25 °C at every temperature, which is a rough stand-in for a hot or concentrated bath, and its own entropy is counted in the energy. Bringing molecules together costs a gas's entropy here, so a barrier from the separate reactants probably grows too fast with temperature, by roughly 15 kJ/mol in 100 K, and these rates give no reliable activation energy."}, "known_errors": "These calculations missed their check against measurements, in every method. On 31 measured rates of molecules in water, ωB97M-V's barriers are 13 kJ/mol (17%) off on average, which is over a hundredfold in rate. It orders 49 of 53 clearly different pairs of molecules' rates rightly, but its differences are about as far off as the measured ones are large. Against 19 etch rates of Si, Ge and their compounds, each taken as one site's barrier, it's 27 kJ/mol (30%) off, and orders only 16 of 21 clear pairs rightly, so it doesn't predict selectivities. Its 22 activation energies are 30 kJ/mol (51%) too low on average. No molecule tested an oxidation, fluoride's attack on Si, or any bond of Si or Ge but Si–O, and nothing tested HfO₂, ZrO₂, a low-k film or any III–V compound but AlN. For Si–N bonds, ωB97M-V's barriers are 38 kJ/mol (40%) too low on average against six etch rates of silicon nitride, and they wrongly make it faster than silica in dilute HF. In our own tests, three new searches in place of the one, with an earlier and less thorough way of following them up, moved 102 barriers by 4 kJ/mol (6%) on average, 13 of them by over 10, and by at most 26. Converging and vibrating the structures again in a triple-zeta basis on every atom moved 21 smaller cases' barriers by 1.2 kJ/mol (1.4%) on average, and by at most 4. The forces leave out the grid's response. Adding it, on a finer grid, moved 34 structures' free energies by 0.3 kJ/mol on average (0.4% of a typical barrier), and by at most 3.", "separate_reactants": {"about": "The zero of every level is the cluster alone at 1 mol/L, and the etchant together with its waters at 1 mol/L, each in the continuum.", "cluster": {"centre": "Si2", "centre's_charge": 1.8, "centre's_neighbours": [{"atoms": "Si2–N5", "group": "NH(Si), which leaves", "length_ang": 1.723, "bond_order": 0.75, "charge": -1.21, "hydrogen_bonds_accepted": 0}, {"atoms": "Si2–N1", "group": "NH₂", "length_ang": 1.705, "bond_order": 0.84, "charge": -1.05, "hydrogen_bonds_accepted": 0, "angle_from_the_leaving_atom": 107}, {"atoms": "Si2–N3", "group": "NH₂", "length_ang": 1.713, "bond_order": 0.81, "charge": -1.06, "hydrogen_bonds_accepted": 0, "angle_from_the_leaving_atom": 121}, {"atoms": "Si2–O4", "group": "OH", "length_ang": 1.667, "bond_order": 0.7, "charge": -0.92, "hydrogen_bonds_accepted": 0, "angle_from_the_leaving_atom": 100}], "highest_filled_eV": -9.376, "lowest_empty_eV": 0.776}, "etchant_with_its_waters": {"molecules": "HF₂⁻ + 6 H₂O", "highest_filled_eV": -11.17}}, "mechanism": "associative: the centre takes a new group, and the bond breaks afterwards", "lowest_path_found": [{"point": "the reactants' complex", "molecules": "Si₂H₁₀N₃O⁺ + 2 F⁻ + 6 H₂O", "free_energy_at_25_C_kJ_per_mol": {"ωB97M-V": 6.8, "PBE0-D3(BJ)": -2.9, "r²SCAN-D4": -0.2, "LC-ωPBE-D3(BJ)": -1.7, "ωB97M-V in C-PCM": 20.4}, "energy_without_thermal_terms_by_ωB97M-V_kJ_per_mol": -55.5, "centre": "Si2", "centre's_charge": 1.83, "centre's_neighbours": [{"atoms": "Si2–N5", "group": "NH(Si), which leaves", "length_ang": 1.695, "bond_order": 0.83, "charge": -1.2, "hydrogen_bonds_accepted": 0}, {"atoms": "Si2–N1", "group": "NH₂", "length_ang": 1.707, "bond_order": 0.83, "charge": -1.03, "hydrogen_bonds_accepted": 1, "angle_from_the_leaving_atom": 111}, {"atoms": "Si2–N3", "group": "NH₃", "length_ang": 1.809, "bond_order": 0.58, "charge": -0.82, "hydrogen_bonds_accepted": 0, "angle_from_the_leaving_atom": 112}, {"atoms": "Si2–O4", "group": "OH", "length_ang": 1.628, "bond_order": 0.8, "charge": -0.92, "hydrogen_bonds_accepted": 0, "angle_from_the_leaving_atom": 107}]}, {"point": "saddle 1", "what": "Between the two ends of its descents, Si2–F7 forms.", "unstable_mode_per_cm": "130i", "that_mode_mostly_changes": ["Si2–F7"], "free_energy_at_25_C_kJ_per_mol": {"ωB97M-V": 19.9, "PBE0-D3(BJ)": 20.7, "r²SCAN-D4": 16.4, "LC-ωPBE-D3(BJ)": 15.5, "ωB97M-V in C-PCM": 37.8}, "energy_without_thermal_terms_by_ωB97M-V_kJ_per_mol": -48.4, "centre": "Si2", "centre's_charge": 1.8, "centre's_neighbours": [{"atoms": "Si2–N5", "group": "NH(Si), which leaves", "length_ang": 1.705, "bond_order": 0.81, "charge": -1.18, "hydrogen_bonds_accepted": 0}, {"atoms": "Si2–N1", "group": "NH₃", "length_ang": 1.843, "bond_order": 0.55, "charge": -0.79, "hydrogen_bonds_accepted": 0, "angle_from_the_leaving_atom": 112}, {"atoms": "Si2–N3", "group": "NH₂", "length_ang": 1.717, "bond_order": 0.81, "charge": -1.01, "hydrogen_bonds_accepted": 1, "angle_from_the_leaving_atom": 127}, {"atoms": "Si2–O4", "group": "OH", "length_ang": 1.657, "bond_order": 0.73, "charge": -0.94, "hydrogen_bonds_accepted": 0, "angle_from_the_leaving_atom": 100}, {"atoms": "Si2–F7", "group": "F", "length_ang": 2.332, "bond_order": 0.16, "charge": -0.64, "hydrogen_bonds_accepted": 3, "angle_from_the_leaving_atom": 80}]}, {"point": "intermediate 1", "what": "an adduct", "molecules": "Si₂H₁₀N₃OF + F⁻ + 6 H₂O", "free_energy_at_25_C_kJ_per_mol": {"ωB97M-V": -32.9, "PBE0-D3(BJ)": -31.6, "r²SCAN-D4": -37.6, "LC-ωPBE-D3(BJ)": -33.1, "ωB97M-V in C-PCM": -26.4}, "energy_without_thermal_terms_by_ωB97M-V_kJ_per_mol": -106.8, "centre": "Si2", "centre's_charge": 1.8, "centre's_neighbours": [{"atoms": "Si2–N5", "group": "NH(Si), which leaves", "length_ang": 1.736, "bond_order": 0.75, "charge": -1.18, "hydrogen_bonds_accepted": 0}, {"atoms": "Si2–N1", "group": "NH₂", "length_ang": 1.748, "bond_order": 0.74, "charge": -1.01, "hydrogen_bonds_accepted": 1, "angle_from_the_leaving_atom": 124}, {"atoms": "Si2–N3", "group": "NH₃", "length_ang": 1.985, "bond_order": 0.42, "charge": -0.77, "hydrogen_bonds_accepted": 0, "angle_from_the_leaving_atom": 90}, {"atoms": "Si2–O4", "group": "OH", "length_ang": 1.681, "bond_order": 0.68, "charge": -0.9, "hydrogen_bonds_accepted": 1, "angle_from_the_leaving_atom": 118}, {"atoms": "Si2–F7", "group": "F", "length_ang": 1.727, "bond_order": 0.47, "charge": -0.64, "hydrogen_bonds_accepted": 0, "angle_from_the_leaving_atom": 91}], "imaginary_modes_counted_as_real_per_cm": ["39i"]}, {"point": "saddle 2", "what": "Between the two ends of its descents, H24 moves from O11 to N5, H30 moves from O14 to O11 and H36 moves from O4 to O14.", "unstable_mode_per_cm": "1078i", "that_mode_mostly_changes": ["O11–H24", "N5–H24"], "free_energy_at_25_C_kJ_per_mol": {"ωB97M-V": 38.4, "PBE0-D3(BJ)": 26.8, "r²SCAN-D4": 13.9, "LC-ωPBE-D3(BJ)": 29.1, "ωB97M-V in C-PCM": 50.2}, "energy_without_thermal_terms_by_ωB97M-V_kJ_per_mol": -23.8, "centre": "Si2", "centre's_charge": 1.81, "centre's_neighbours": [{"atoms": "Si2–N5", "group": "NH₂(Si), which leaves", "length_ang": 1.814, "bond_order": 0.58, "charge": -1.07, "hydrogen_bonds_accepted": 0}, {"atoms": "Si2–N1", "group": "NH₂", "length_ang": 1.709, "bond_order": 0.85, "charge": -1.03, "hydrogen_bonds_accepted": 0, "angle_from_the_leaving_atom": 120}, {"atoms": "Si2–N3", "group": "NH₃", "length_ang": 2.016, "bond_order": 0.4, "charge": -0.77, "hydrogen_bonds_accepted": 0, "angle_from_the_leaving_atom": 90}, {"atoms": "Si2–O4", "group": "OH", "length_ang": 1.658, "bond_order": 0.74, "charge": -0.93, "hydrogen_bonds_accepted": 1, "angle_from_the_leaving_atom": 111}, {"atoms": "Si2–F7", "group": "F", "length_ang": 1.706, "bond_order": 0.5, "charge": -0.65, "hydrogen_bonds_accepted": 0, "angle_from_the_leaving_atom": 91}], "other_changing_bonds": [{"atoms": "O4–H36", "length_ang": 1.022, "bond_order": 0.66}, {"atoms": "N5–H24", "length_ang": 1.278, "bond_order": 0.44}, {"atoms": "O11–H24", "length_ang": 1.242, "bond_order": 0.4}, {"atoms": "O11–H30", "length_ang": 1.081, "bond_order": 0.57}, {"atoms": "O14–H30", "length_ang": 1.409, "bond_order": 0.28}]}, {"point": "intermediate 2", "what": "an adduct", "molecules": "Si₂H₁₀N₃OF + F⁻ + 6 H₂O", "free_energy_at_25_C_kJ_per_mol": {"ωB97M-V": 17.8, "PBE0-D3(BJ)": 14.9, "r²SCAN-D4": 7.1, "LC-ωPBE-D3(BJ)": 12.9, "ωB97M-V in C-PCM": 31.1}, "energy_without_thermal_terms_by_ωB97M-V_kJ_per_mol": -60.6, "centre": "Si2", "centre's_charge": 1.78, "centre's_neighbours": [{"atoms": "Si2–N5", "group": "NH₂(Si), which leaves", "length_ang": 1.871, "bond_order": 0.51, "charge": -0.97, "hydrogen_bonds_accepted": 0}, {"atoms": "Si2–N1", "group": "NH₂", "length_ang": 1.714, "bond_order": 0.83, "charge": -1.03, "hydrogen_bonds_accepted": 0, "angle_from_the_leaving_atom": 115}, {"atoms": "Si2–N3", "group": "NH₃", "length_ang": 2.066, "bond_order": 0.37, "charge": -0.77, "hydrogen_bonds_accepted": 0, "angle_from_the_leaving_atom": 86}, {"atoms": "Si2–O4", "group": "O", "length_ang": 1.606, "bond_order": 0.9, "charge": -1.04, "hydrogen_bonds_accepted": 3, "angle_from_the_leaving_atom": 113}, {"atoms": "Si2–F7", "group": "F", "length_ang": 1.714, "bond_order": 0.49, "charge": -0.65, "hydrogen_bonds_accepted": 0, "angle_from_the_leaving_atom": 88}]}, {"point": "saddle 3", "what": "Between the two ends of its descents, Si2–N5 breaks.", "unstable_mode_per_cm": "107i", "that_mode_mostly_changes": ["Si2–N5"], "free_energy_at_25_C_kJ_per_mol": {"ωB97M-V": 20.3, "PBE0-D3(BJ)": 21.2, "r²SCAN-D4": 12.5, "LC-ωPBE-D3(BJ)": 23.2, "ωB97M-V in C-PCM": 31.3}, "energy_without_thermal_terms_by_ωB97M-V_kJ_per_mol": -50.8, "centre": "Si2", "centre's_charge": 1.82, "centre's_neighbours": [{"atoms": "Si2–N5", "group": "NH₂(Si), which leaves", "length_ang": 2.497, "bond_order": 0.18, "charge": -0.97, "hydrogen_bonds_accepted": 0}, {"atoms": "Si2–N1", "group": "NH₂", "length_ang": 1.701, "bond_order": 0.84, "charge": -1.05, "hydrogen_bonds_accepted": 0, "angle_from_the_leaving_atom": 84}, {"atoms": "Si2–N3", "group": "NH₃", "length_ang": 1.891, "bond_order": 0.5, "charge": -0.78, "hydrogen_bonds_accepted": 0, "angle_from_the_leaving_atom": 170}, {"atoms": "Si2–O4", "group": "O", "length_ang": 1.575, "bond_order": 1.01, "charge": -1.08, "hydrogen_bonds_accepted": 2, "angle_from_the_leaving_atom": 86}, {"atoms": "Si2–F7", "group": "F", "length_ang": 1.646, "bond_order": 0.55, "charge": -0.58, "hydrogen_bonds_accepted": 1, "angle_from_the_leaving_atom": 79}]}, {"point": "the products' complex", "molecules": "SiH₇N₂O₂F + SiH₅N + F⁻ + 5 H₂O", "free_energy_at_25_C_kJ_per_mol": {"ωB97M-V": -63.6, "PBE0-D3(BJ)": -55.4, "r²SCAN-D4": -65.1, "LC-ωPBE-D3(BJ)": -62.7, "ωB97M-V in C-PCM": -49.0}, "energy_without_thermal_terms_by_ωB97M-V_kJ_per_mol": -133.7, "centre": "Si2", "centre's_charge": 1.84, "centre's_neighbours": [{"atoms": "Si2–N5", "group": "NH₂(Si), which leaves", "length_ang": 3.809, "bond_order": 0, "charge": -1.0, "hydrogen_bonds_accepted": 1}, {"atoms": "Si2–N1", "group": "NH₂", "length_ang": 1.717, "bond_order": 0.8, "charge": -1.04, "hydrogen_bonds_accepted": 0}, {"atoms": "Si2–N3", "group": "NH₃", "length_ang": 1.965, "bond_order": 0.43, "charge": -0.78, "hydrogen_bonds_accepted": 0}, {"atoms": "Si2–O4", "group": "OH", "length_ang": 1.669, "bond_order": 0.69, "charge": -0.9, "hydrogen_bonds_accepted": 1}, {"atoms": "Si2–F7", "group": "F", "length_ang": 1.739, "bond_order": 0.47, "charge": -0.62, "hydrogen_bonds_accepted": 1}, {"atoms": "Si2–O12", "group": "OH", "length_ang": 1.68, "bond_order": 0.7, "charge": -0.93, "hydrogen_bonds_accepted": 0}]}], "other_minima": [{"point": "intermediate 3", "what": "an adduct", "molecules": "Si₂H₁₀N₃OF + F⁻ + 6 H₂O", "free_energy_at_25_C_kJ_per_mol": {"ωB97M-V": -9.2, "PBE0-D3(BJ)": -11.9, "r²SCAN-D4": -20.7, "LC-ωPBE-D3(BJ)": -12.9, "ωB97M-V in C-PCM": 3.6}, "energy_without_thermal_terms_by_ωB97M-V_kJ_per_mol": -88.1, "centre": "Si2", "centre's_charge": 1.8, "centre's_neighbours": [{"atoms": "Si2–N5", "group": "NH(Si), which leaves", "length_ang": 1.728, "bond_order": 0.79, "charge": -1.17, "hydrogen_bonds_accepted": 0}, {"atoms": "Si2–N1", "group": "NH₃", "length_ang": 1.868, "bond_order": 0.52, "charge": -0.79, "hydrogen_bonds_accepted": 0, "angle_from_the_leaving_atom": 118}, {"atoms": "Si2–N3", "group": "NH₃", "length_ang": 2.048, "bond_order": 0.38, "charge": -0.77, "hydrogen_bonds_accepted": 0, "angle_from_the_leaving_atom": 87}, {"atoms": "Si2–O4", "group": "O", "length_ang": 1.603, "bond_order": 0.91, "charge": -1.04, "hydrogen_bonds_accepted": 3, "angle_from_the_leaving_atom": 129}, {"atoms": "Si2–F7", "group": "F", "length_ang": 1.723, "bond_order": 0.47, "charge": -0.64, "hydrogen_bonds_accepted": 0, "angle_from_the_leaving_atom": 89}]}], "net_reaction": {"about": "That bond's reaction with the neutral reagent, between separate molecules in the continuum with no explicit water, each at 1 mol/L but for water, which is pure. Against eight measured equilibria, ωB97M-V's net reactions are 28 kJ/mol (109%) too favourable for the four in which HF replaces a borate's OH, and 6 (47%) off on average for the rest. Against the NBS tables (Wagman et al., J. Phys. Chem. Ref. Data 11, Suppl. 2, 1982), ωB97M-V in SMD hydrates a lone HF 14 kJ/mol (43%) too weakly, and a water 4 kJ/mol (16%) too strongly, which by itself makes the side with HF too high.", "smiles": "F + N[Si](N)(O)N[SiH3] >> N[SiH3] + N[Si](N)(O)F", "free_energy_at_25_C_kJ_per_mol": {"ωB97M-V": -82.7, "PBE0-D3(BJ)": -78.6, "r²SCAN-D4": -87.0, "LC-ωPBE-D3(BJ)": -78.6, "CCSD(T)": -80.7, "ωB97M-V in C-PCM": -83.0}, "energy_without_thermal_terms_by_ωB97M-V_kJ_per_mol": -74.8}, "other_saddles_or_held_points": {"about": "These are the structures' own B3LYP-D4 energies, with no thermal terms, above the reactants' complex. None is on the paths above.", "list": [{"between": ["intermediate 2", "an adduct"], "is_a_saddle": true, "energy_kJ_per_mol": 33.0, "changing_bonds_ang": ["O–H 1.15", "O–H 1.28"]}, {"between": ["intermediate 3", "intermediate 1"], "is_a_saddle": true, "energy_kJ_per_mol": 34.8, "changing_bonds_ang": ["N–H 1.61", "O–H 1.24", "O–H 1.04", "O–H 1.07", "O–H 1.42", "O–H 1.18"]}, {"between": ["intermediate 1", "an adduct"], "is_a_saddle": true, "energy_kJ_per_mol": 41.2, "changing_bonds_ang": ["N–H 1.16", "O–H 1.40"]}, {"between": ["intermediate 2", "an adduct"], "is_a_saddle": true, "energy_kJ_per_mol": 42.6, "changing_bonds_ang": ["N–H 1.36", "O–H 1.18"]}, {"between": ["the reactants' complex", "an adduct"], "is_a_saddle": true, "energy_kJ_per_mol": 59.1, "changing_bonds_ang": ["Si–F 2.61", "F–H 1.15", "O–H 1.20"]}]}, "starts_in_the_search": 9303, "series": ["Si–NHSiH₃, with NH₂ or OH on the centre, in which what changes is the number of OH groups on the centre", "Si(NH₂)₂(OH)–NHSiH₃ with each etchant"], "structures_ang": {"the separate cluster": ["N -0.468 0.579 2.081", "Si -0.015 0.574 0.437", "N 1.290 1.677 0.331", "O -1.118 1.071 -0.710", "N 0.180 -1.072 -0.034", "Si -0.251 -1.839 -1.521", "H -0.494 1.441 2.620", "H -1.112 -0.114 2.453", "H 1.650 1.953 -0.581", "H 2.042 1.643 1.017", "H -1.260 2.024 -0.802", "H 0.674 -1.667 0.631", "H -1.722 -1.955 -1.709", "H 0.326 -3.207 -1.509", "H 0.279 -1.109 -2.703"], "the reactants' complex": ["N -2.788 -0.060 -0.280", "Si -1.547 -0.297 0.868", "N -0.054 0.088 -0.080", "O -1.447 0.652 2.186", "N -1.547 -1.900 1.420", "Si -1.006 -2.538 2.945", "F 0.389 -0.920 -2.576", "F 0.410 2.717 -0.610", "O 2.665 -0.411 0.781", "O 2.732 -1.649 -1.715", "O 2.876 2.306 0.179", "O -2.082 -1.892 -2.504", "O -0.712 3.170 1.694", "O 0.576 1.709 -3.134", "H -2.780 0.796 -0.836", "H -3.745 -0.275 -0.001", "H 0.821 -0.170 0.422", "H 0.015 -0.383 -1.014", "H -1.891 -2.596 0.757", "H 0.050 1.115 -0.281", "H 0.274 -1.903 3.342", "H -0.815 -3.998 2.780", "H -1.986 -2.307 4.038", "H 3.463 2.490 -0.569", "H 2.834 0.537 0.571", "H 2.770 -0.881 -0.080", "H 1.831 -1.418 -2.077", "H 2.752 -2.617 -1.680", "H 1.960 2.504 -0.155", "H 0.511 0.739 -2.965", "H -2.427 -1.334 -1.774", "H -1.149 -1.579 -2.599", "H -0.032 3.493 2.305", "H -0.255 3.081 0.812", "H 0.512 2.120 -2.243", "H -1.180 1.610 2.072"], "saddle 1": ["N 0.746 -0.757 -0.670", "Si -0.499 -0.639 0.684", "N -1.901 0.182 0.130", "O -0.961 -2.229 0.751", "N 0.226 -0.486 2.219", "Si 0.426 -1.721 3.416", "F 0.281 1.555 0.546", "F -0.303 -1.760 -2.908", "O -0.920 3.100 2.321", "O -1.751 0.432 -2.747", "O 0.059 2.435 -1.985", "O 2.915 1.660 0.664", "O -1.926 -3.241 -1.580", "O 2.782 1.756 -2.187", "H 0.349 -1.177 -1.560", "H 1.524 -1.363 -0.383", "H -1.975 1.182 0.303", "H -2.785 -0.282 0.341", "H -1.349 -2.646 -0.060", "H 0.592 0.434 2.456", "H 1.131 -1.098 4.564", "H -0.866 -2.270 3.901", "H 1.239 -2.864 2.927", "H 1.156 0.148 -0.919", "H -1.018 3.970 1.908", "H -0.468 2.546 1.638", "H -1.219 -0.383 -2.942", "H -1.923 0.339 -1.779", "H 0.089 2.198 -1.028", "H -0.549 1.761 -2.369", "H 1.925 1.629 0.698", "H 3.198 0.794 0.995", "H -1.701 -4.174 -1.713", "H -1.301 -2.726 -2.174", "H 1.829 1.996 -2.237", "H 2.947 1.699 -1.221"], "intermediate 1": ["N 0.975 1.159 1.392", "Si -0.479 1.697 0.583", "N 0.581 1.984 -1.071", "O -1.341 0.553 -0.295", "N -1.018 3.347 0.535", "Si -2.075 4.109 1.666", "F -1.400 1.416 2.016", "F 1.681 -2.746 -0.632", "O 3.663 -4.437 -0.678", "O -0.839 -3.212 -1.343", "O 0.771 -1.668 1.596", "O -1.028 -0.765 -2.701", "O 1.734 -0.562 -2.137", "O -1.838 -1.872 0.969", "H 0.995 1.297 2.401", "H 1.887 1.395 1.006", "H -0.017 2.233 -1.864", "H 1.087 1.126 -1.351", "H -0.687 3.951 -0.214", "H 1.276 2.731 -0.982", "H -2.240 5.520 1.222", "H -3.429 3.497 1.724", "H -1.545 4.137 3.055", "H 0.892 -0.688 1.485", "H 4.140 -4.314 0.156", "H 2.911 -3.786 -0.639", "H -1.322 -2.889 -0.554", "H 0.115 -3.101 -1.095", "H 1.160 -2.072 0.778", "H -0.903 -1.843 1.317", "H -1.027 -1.681 -2.337", "H -1.173 -0.211 -1.898", "H 1.787 -1.360 -1.553", "H 0.825 -0.622 -2.507", "H -2.395 -2.144 1.713", "H -1.725 -0.177 0.236"], "saddle 2": ["N -1.954 2.719 1.856", "Si -1.361 1.352 1.018", "N -1.202 2.546 -0.598", "O -2.197 0.296 0.052", "N 0.421 1.026 0.936", "Si 1.510 1.905 2.021", "F -1.491 0.396 2.425", "F 1.943 -2.023 -0.964", "O 1.357 0.430 -1.841", "O -0.495 -2.860 -1.771", "O 0.620 -1.469 1.211", "O -1.299 -0.300 -2.526", "O 4.216 -3.224 -1.374", "O -1.664 -2.183 0.538", "H -2.128 3.635 1.457", "H -2.252 2.653 2.825", "H -0.645 3.390 -0.428", "H -2.125 2.864 -0.909", "H 0.780 1.072 -0.036", "H -0.779 2.075 -1.402", "H 2.873 1.357 1.833", "H 1.512 3.352 1.701", "H 1.061 1.696 3.413", "H 0.539 -0.232 1.131", "H 1.648 -0.462 -1.528", "H 0.446 0.263 -2.170", "H -0.989 -2.732 -0.912", "H 0.433 -2.621 -1.538", "H 1.184 -1.729 0.429", "H -0.372 -1.829 0.974", "H -1.693 -0.040 -1.661", "H -1.048 -1.244 -2.382", "H 4.051 -3.881 -2.066", "H 3.336 -2.778 -1.232", "H -2.118 -2.737 1.188", "H -2.116 -0.684 0.329"], "intermediate 2": ["N -1.211 2.498 1.642", "Si -0.773 1.038 0.860", "N -0.192 2.237 -0.719", "O -1.581 0.095 -0.158", "N 1.030 0.561 1.007", "Si 2.059 1.585 2.075", "F -1.064 0.152 2.298", "F 2.432 -2.628 -0.635", "O 2.175 -0.181 -1.513", "O 0.132 -3.299 -1.727", "O 1.087 -2.237 1.568", "O -0.430 -0.632 -2.486", "O -3.454 1.229 -1.655", "O -1.474 -2.449 0.403", "H -1.636 2.484 2.565", "H -1.290 3.406 1.195", "H -1.032 2.650 -1.135", "H 0.256 1.706 -1.469", "H 1.482 0.457 0.067", "H 0.435 3.016 -0.492", "H 3.405 0.973 2.090", "H 2.104 2.938 1.488", "H 1.462 1.584 3.423", "H 1.043 -0.426 1.367", "H 2.344 -1.108 -1.184", "H 1.310 -0.263 -1.975", "H -0.491 -3.150 -0.982", "H 1.024 -3.093 -1.339", "H 1.639 -2.422 0.758", "H 0.166 -2.404 1.272", "H -0.874 -0.352 -1.638", "H -0.273 -1.595 -2.361", "H -2.746 0.795 -1.092", "H -3.182 1.050 -2.567", "H -2.288 -2.759 0.825", "H -1.596 -1.458 0.223"], "saddle 3": ["N -1.458 2.632 1.232", "Si -0.869 1.112 0.748", "N -1.437 0.170 2.286", "O -1.421 0.202 -0.413", "N 0.255 2.435 -1.048", "Si 1.572 3.506 -0.611", "F 0.711 0.884 1.147", "F 1.507 -3.111 0.597", "O 2.567 -0.023 -2.233", "O -0.108 -3.363 -1.447", "O -0.624 -2.578 2.026", "O -0.087 -0.761 -2.511", "O 2.802 -0.890 0.420", "O -2.341 -2.231 -0.146", "H -2.143 2.706 1.981", "H -1.486 3.440 0.620", "H -1.065 -0.806 2.268", "H -2.458 0.090 2.340", "H -0.516 2.892 -1.543", "H -1.126 0.594 3.167", "H 2.147 4.227 -1.778", "H 1.049 4.510 0.345", "H 2.640 2.699 0.018", "H 0.555 1.653 -1.635", "H 2.726 -0.333 -1.312", "H 1.621 -0.262 -2.388", "H -0.968 -3.119 -1.045", "H 0.538 -3.293 -0.692", "H 0.217 -2.770 1.529", "H -1.319 -2.627 1.335", "H -0.575 -0.348 -1.742", "H -0.027 -1.708 -2.251", "H 2.317 -1.765 0.485", "H 2.165 -0.241 0.762", "H -3.300 -2.259 -0.269", "H -2.061 -1.264 -0.243"], "the products' complex": ["N -1.282 -1.361 -1.267", "Si 0.059 -0.421 -1.783", "N -1.087 1.175 -1.815", "O 1.078 0.279 -0.663", "N -0.757 -0.577 1.934", "Si -1.957 -1.828 1.946", "F 1.066 -1.839 -1.810", "F 0.872 2.642 0.427", "O 2.081 1.498 2.539", "O 2.753 -0.904 1.106", "O 1.449 -3.380 0.434", "O 0.395 -0.083 -3.394", "O 0.649 3.654 -1.969", "O -1.628 2.014 1.105", "H -1.242 -2.375 -1.254", "H -2.236 -1.017 -1.232", "H -0.562 2.022 -2.084", "H -1.503 1.382 -0.894", "H 0.940 1.193 -0.302", "H -0.125 -0.540 1.133", "H -2.381 -1.983 3.361", "H -3.143 -1.452 1.140", "H -1.475 -3.151 1.459", "H -1.856 1.078 -2.483", "H 2.316 0.616 2.185", "H 1.640 1.949 1.779", "H 2.389 -1.810 1.152", "H 2.196 -0.489 0.400", "H 0.576 -3.525 0.830", "H 1.266 -2.882 -0.390", "H -0.213 -0.469 2.790", "H 1.001 -0.717 -3.805", "H 0.765 3.368 -1.023", "H 0.121 4.464 -1.926", "H -0.724 2.355 0.902", "H -1.441 1.116 1.474"], "intermediate 3": ["N 1.459 0.746 0.546", "Si -0.299 1.199 0.105", "N -0.746 0.688 2.038", "O -1.133 -0.052 -0.451", "N -0.858 2.791 0.478", "Si -0.759 4.172 -0.561", "F 0.305 1.781 -1.400", "F 2.968 -2.692 -0.323", "O -3.734 -0.080 0.097", "O 0.674 -3.637 -1.199", "O 1.657 -1.862 1.779", "O 0.041 -1.230 -2.570", "O 2.672 -0.527 -1.764", "O -0.905 -2.372 0.736", "H 1.965 1.516 0.998", "H 1.985 0.491 -0.316", "H -1.749 0.812 2.202", "H -0.260 1.231 2.759", "H -1.320 2.963 1.368", "H -0.553 -0.300 2.226", "H -1.410 5.294 0.168", "H 0.635 4.584 -0.867", "H -1.474 4.001 -1.852", "H 1.540 -0.091 1.161", "H -2.760 -0.045 -0.132", "H -4.135 0.636 -0.415", "H 0.059 -3.338 -0.495", "H 1.567 -3.331 -0.883", "H 2.200 -2.197 1.012", "H 0.740 -2.122 1.547", "H -0.426 -0.761 -1.821", "H 0.218 -2.127 -2.209", "H 2.846 -1.351 -1.231", "H 1.789 -0.697 -2.163", "H -1.748 -2.617 1.144", "H -1.052 -1.477 0.287"]}, "run_times": ["search by a learned potential (OrbMol-v2) plus a model of solvation (36 atoms): 1,028 s on 32 vCPUs (AMD EPYC).", "convergence of saddles, with the descents to their ends, by B3LYP-D4 in C-PCM water, in PySCF, 8 runs (36 atoms): 642 to 2,146 s each on 16 vCPUs (AMD EPYC, Intel Xeon).", "relaxation of the lowest candidates by B3LYP-D4 in C-PCM water, in PySCF, 5 runs (36 atoms): 413 to 788 s each on 16 vCPUs (AMD EPYC, Intel Xeon).", "vibrations by B3LYP-D4 in C-PCM water, in PySCF, 8 runs (36 atoms): 1,012 to 1,880 s each on 32 vCPUs (AMD EPYC, Intel Xeon).", "def2-TZVPD single points in PySCF, in four functionals in SMD water, and in ωB97M-V also in C-PCM and a vacuum, 13 runs (36 atoms): 910 to 1,413 s each on 8 vCPUs (AMD EPYC, Intel Xeon).", "search by a learned potential (OrbMol-v2) plus a model of solvation, 2 runs (15 to 21 atoms): 139 to 1,103 s each on 16 vCPUs (AMD EPYC).", "relaxation of the lowest candidates by B3LYP-D4 in C-PCM water, in PySCF, 5 runs (2 to 21 atoms): 12 to 281 s each on 4 vCPUs (AMD EPYC).", "vibrations by B3LYP-D4 in C-PCM water, in PySCF, 2 runs (15 to 21 atoms): 123 to 340 s each on 16 vCPUs (AMD EPYC).", "search by a learned potential (OrbMol-v2) plus a model of solvation, 3 runs (2 to 10 atoms): 11 to 41 s each on 4 vCPUs (AMD EPYC).", "vibrations by B3LYP-D4 in C-PCM water, in PySCF, 3 runs (2 to 10 atoms): 7 to 106 s each on 4 vCPUs (AMD EPYC).", "def2-TZVPD single points in PySCF, in four functionals in SMD water, and in ωB97M-V also in C-PCM and a vacuum, 5 runs (2 to 21 atoms): 11 to 374 s each on 4 vCPUs (AMD EPYC)."]}